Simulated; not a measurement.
{"formula": "Ta6MoOs", "space_group": "I4/mmm", "property": "Mössbauer parameters", "of": {"nucleus": "189Os"}, "method": {"name": "r²SCAN", "program": "dft", "known_error": "These runs use's own PAW data, which differ from the ground state's."}, "notes": ["The parameters are for atoms at rest. Velocities are for the γ ray of 36.2 keV. The coupling is eQVzz, for the ground level's tabulated quadrupole moment Q of +860 mb (Stone, IAEA, INDC(NDS)-0833, 2021).", "The isomer shift is against a source of ¹⁸⁹Ir, from the density at the nucleus by a straight line that is fitted to the measured shifts of 5 sites. So few sites, none of them in an alloy, make the known error itself unsure, and three of them are complex ions, which we calculated in salts of our own choice. We haven't compared this nucleus's calculated couplings with measured ones.", "Spin–orbit coupling is left out, which can move the gradients at and beside Ta and Os. In our tests it moved some heavy elements' by next to nothing, and Bi's in Bi₂Se₃ by over half."], "caution": "Some of these results are doubtful; see the notes after them.", "values": {"sites": {"Os": {"isomer_shift_mm_per_s": -1.08, "quadrupole_coupling_mm_per_s": -0.09}}}, "structure": {"cell": {"a": 4.544, "c": 13.235}, "sites": [["Ta", "4e", 0, 0, 0.2489], ["Ta", "8g", 0, 0.5, 0.1195], ["Mo", "2a", 0, 0, 0], ["Os", "2b", 0, 0, 0.5]], "relaxed_in": "r²SCAN", "starting_structure": "a calculated one from the Alexandria database"}, "ground_state": {"method": "r²SCAN", "program": "dft", "energy_above_hull_meV_per_atom": 5, "magnetic_order": "none"}, "notes_on_the_results": {"notes": ["At Os, a coarser mesh of k-points changes the quadrupole coupling by 0.04 mm/s.", "So its gradient, in 10²¹ V/m², isn't given as a value: Vzz = −0.126 along c and η = 0.", "By Löwdin's projections in the DFT code, Os's d orbitals hold 6.92 electrons, and dxy + dx²−y² − (dxz + dyz)/2 − dz² is +0.02, with z along the axis of Vzz. These counts move charge from anions to cations, so they compare only between sites with like neighbours, and to about 0.03 electron. A positive imbalance makes Vzz more positive, but uneven p orbitals, which aren't counted, often outweigh it."]}, "run_times": {"this_property": ["r²SCAN single point with electric field gradients (8 atoms, 3,087 k-points): 2.5 min on 4 vCPUs (Intel Xeon).", "r²SCAN single point with electric field gradients on a coarser k-mesh as a check (8 atoms, 1,600 k-points): 92 s on 4 vCPUs (Intel Xeon).", "r²SCAN single point (8 atoms, 800 k-points): 31 s on 4 vCPUs (Intel Xeon).", "Together these used 18 vCPU-minutes."]}}